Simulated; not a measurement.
{"formula": "Mn3Sn(PO4)4", "space_group": "Pm", "property": "band gap and magnetic moments under pressure", "method": {"name": "r²SCAN+U (U = 1.7 eV on Mn), from cells of slightly less and more volume with the shape and atoms relaxed, at 0 K", "program": "dft", "known_error": "In our tests of r²SCAN on nine mostly stiff crystals without moments, the gap's dE/d ln V was on average 1.0 eV from the measured one and its dE/dP 7 meV per GPa, though a soft crystal's error per GPa can be many times that, and those tests say nothing of a magnet's slopes."}, "notes": ["The slopes leave out spin–orbit coupling, which can change them.", "The remaining notes are on the crystal's structure and ground state.", "In our tests on oxides, the gap in r²SCAN with a U missed measured ones by 0.5 eV on average, and was about as often too wide as too narrow.", "r²SCAN+U can choose the wrong magnetic order, or give one to a crystal that really has none."], "structure": {"cell": {"a": 4.889, "b": 5.968, "c": 9.845, "beta": 90.61}, "sites": [["Mn", "1a", 0, 0, 0], ["Mn", "1a", 0.3525, 0, 0.495], ["Mn", "1b", 0.5084, 0.5, 0.9325], ["Sn", "1b", 0.8579, 0.5, 0.4332], ["P", "1a", 0.5204, 0, 0.8175], ["P", "1a", 0.821, 0, 0.2998], ["P", "1b", 0.0291, 0.5, 0.1145], ["P", "1b", 0.2946, 0.5, 0.624], ["O", "1a", 0.1235, 0, 0.3243], ["O", "1a", 0.2104, 0, 0.8425], ["O", "1a", 0.5709, 0, 0.667], ["O", "1a", 0.754, 0, 0.1483], ["O", "1b", 0.0932, 0.5, 0.2687], ["O", "1b", 0.2672, 0.5, 0.7767], ["O", "1b", 0.598, 0.5, 0.5888], ["O", "1b", 0.718, 0.5, 0.0956], ["O", "2c", 0.1679, 0.2973, 0.0471], ["O", "2c", 0.1382, 0.3027, 0.5527], ["O", "2c", 0.6639, 0.2023, 0.8884], ["O", "2c", 0.6756, 0.204, 0.3714]], "relaxed_in": "r²SCAN+U (U = 1.7 eV on Mn)", "starting_structure": "a calculated one from the Materials Project"}, "values": {"gap_slope_with_pressure_meV_per_GPa": -41.2, "gap_slope_with_log_volume_eV": 1.88, "least_direct_gap_slope_with_log_volume_eV": 3.68, "log_moment_slope_with_log_volume": 0.07, "hydrostatic_bulk_modulus_GPa": 45.6}, "ground_state": {"method": "r²SCAN+U", "program": "dft", "energy_above_hull_meV_per_atom": 30, "band_gap_eV": 0.19, "band_gap_with_spin_orbit_eV": 0.19, "magnetic_order": "antiferromagnetic"}, "notes_on_the_results": {"notes": ["With 1% less and more volume (steps of 0.01 in ln V), and the shape and atoms relaxed, in the same magnetic order, the pressure changes by +0.47 and −0.44 GPa, which is a bulk modulus of 45.6 GPa. Each 1% of volume changes a by 0.39%, b by 0.28% and c by 0.33%, and the angles too.", "The r²SCAN+U gap changes by −18 meV when squeezed and by +20 meV when stretched, so dE/d ln V is 1.88 eV and dE/dP is −41.2 meV per GPa.", "The least direct gap changes by −35 meV when squeezed and by +38 meV when stretched, so its dE/d ln V is 3.68 eV and its dE/dP is −80.6 meV per GPa.", "The integral of the spin density's size, which is 0.56 μB per atom, changes by −0.07% when squeezed and by +0.07% when stretched, so d ln m/d ln V is 0.07."]}, "run_times": {"this_property": ["r²SCAN+U relaxation in a fixed cell, 7 runs (48 atoms, 72 k-points, spin-polarised): from 63 s (1 step) to 3.1 min (7 steps) on 16 vCPUs (AMD EPYC), summing to 16 min.", "r²SCAN+U single point with band energies, 3 runs (48 atoms, 72 k-points, bands at 66 k-points, spin-polarised): 95 s to 1.9 min each on 16 vCPUs (AMD EPYC), summing to 5.2 min.", "Together these used 5.7 vCPU-hours."]}}